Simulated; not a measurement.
{"formula": "Fr2Np(AsO4)2", "space_group": "I4_1/amd", "property": "magnetic ordering temperature, exchange couplings and magnons", "method": {"name": "r²SCAN+U (U = 1 eV on Np) fit to collinear orders' energies, with a classical Monte Carlo", "program": "The DFT code and UppASD 6.0.2", "known_error": "Our tests had too few crystals with such spins to give its error."}, "notes": ["These values belong to the calculated collinear order, which may well not be the real one, and another order would have others.", "The couplings are from the energies of collinear orders, with the relaxed crystal held. 9 runs were made, in cells of up to 52 atoms. The k-meshes have 15 to 27 points. The order's distortion, which is averaged out of the structure, is left out of these runs too. It lowers the calculated order, so the model can understate that order's stability and its ordering temperature.", "The Curie–Weiss temperature is much rougher than an ordering temperature, and can have the wrong sign where couplings compete.", "With the same couplings, quantum spins S would have mean-field and Curie–Weiss temperatures (S + 1)/S times as large as these classical ones.", "With a U the couplings and magnons may still be too strong. Classical spins order too low, which can hide that in the temperature.", "The remaining notes are on the crystal's structure and ground state.", "Nearly all the compounds of Fr from which the hull is built are copies of like elements' compounds, so a missing competing phase is likelier than usual.", "The ground state's moments on neptunium are the spins alone, without the orbital moments that spin–orbit coupling brings. The real moments on neptunium, and their order, may be quite different, or they may vanish.", "r²SCAN+U can choose the wrong magnetic order, or give one to a crystal that really has none."], "caution": "Some of these results are doubtful; see the notes after them.", "structure": {"origin_choice": 2, "cell": {"a": 7.372, "c": 18.278}, "sites": [["Fr", "8c", 0, 0, 0], ["Np", "4b", 0, 0.25, 0.375], ["As", "8e", 0, 0.25, 0.2015], ["O", "16h", 0, 0.0646, 0.6028], ["O", "16h", 0, 0.0754, 0.2616]], "relaxed_in": "r²SCAN+U (U = 1 eV on Np)", "starting_structure": "a guess, made by putting other elements into another crystal's structure, with its cell estimated from like compounds, by learned potentials and a fit to DFT's volumes"}, "values": {"curie_temperature_K": null}, "ground_state": {"method": "r²SCAN+U", "program": "dft", "energy_above_hull_meV_per_atom": 0, "magnetic_order": "ferromagnetic", "kind_of_order_is_decided_in_this_method": false}, "notes_on_the_results": {"notes": ["Because of the f moments of Np, none of the figures below is given as a value.", "They are fitted to E = −Σ J e·e over pairs of unit vectors, so a positive J favours parallel spins. There are 2 couplings, out to 7.4 Å, which take in those of longer bonds. The fit misses the energies by 0.00 meV per spin, where those energies span 0.80 meV per spin. The spins are Np 3.0 μB, by the orders' net moments. Spin–orbit coupling is left out, and the functional describes the f moments of Np badly, so what follows may be far from the truth.", "The chief couplings in meV, each with the first atom's number of such neighbours: Np–Np +0.11 (4 at 5.87 Å), +0.14 (4 at 7.37 Å).", "All of one atom's couplings add up to: Np +1.01 meV.", "In the model this order is stable against every small turn, so no spiral, canting or other order lies lower.", "In a classical Monte Carlo (UppASD) it orders at 2.9 K, against 3.9 K in mean field. The Curie–Weiss temperature is +3.9 K for these classical spins.", "Magnons, by UppASD's linear spin-wave theory without anisotropy: their band is 1.1 meV wide, and the stiffness D of ħω = Dq² is 4.9 meV Å², the geometric mean of three principal values that run from 3.0 to 6.2. That is an exchange stiffness A of 0.02 pJ/m.", "The remaining notes are on the crystal's structure and ground state.", "The magnetic order is undecided, since the lowest states are too close to rank with confidence.", "An order of the f orbitals strains the crystal by up to 0.3%, which is averaged out in the structure that is given."]}, "run_times": {"this_property": ["r²SCAN+U single point, 2 runs (26 atoms, 3×3×3 k-mesh, spin-polarised): 72 s to 1.9 min each on 4 vCPUs (Intel Xeon).", "r²SCAN+U single point, 7 runs (52 atoms, spin-polarised): from 90 s to 3.1 min (both of those: 18 k-points) on 16 vCPUs (Intel Xeon), summing to 15 min.", "UppASD, classical Heisenberg Monte Carlo temperature scan with the model's ground state and spin waves (2 spins and 8 couplings per cell, supercells of some thousands of spins): 22 s on 16 vCPUs (AMD EPYC).", "Together these used 4.4 vCPU-hours."]}}